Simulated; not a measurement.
{"title": "Be (adatom) + Ga (top layer) → Be (top layer) + Ga (adatom), on GaSb(110), with its path", "sort": "an adatom's exchange into the top layer", "process": "epitaxy on GaSb from the vapour, or its doping, pretreatment or contamination", "equation": "Be (adatom) + Ga (top layer) → Be (top layer) + Ga (adatom)", "surface": "GaSb(110): unreconstructed, and the face of cleavage rather than the usual one of growth. It is clean. Before the step it holds one adatom, in the lowest place that was found outside the top layer. The displaced atom ends wherever the lowest path that was found leaves it, which needn't be its own lowest place.", "series": [{"series": "an adatom's exchange into the top layer, as the dopant changes (its sublattice: cation sites; crystal: GaSb; face: (110); cover: none)", "what_changes": "the dopant", "here": "Be"}, {"series": "an adatom's exchange into the top layer, as the crystal changes (dopant: Be; its sublattice: cation sites; face: (110); cover: none)", "what_changes": "the crystal", "here": "GaSb"}], "method": {"slab": "The slab has 5 atomic layers, and was built at the bulk's r²SCAN+rVV10 lattice constants. Its lowest layer is held, as is the underside's ending of H. The top's reconstruction and cover were chosen, and weren't tested against others. For this record DFT relaxed all but the 24 held atoms of the slab's 73 (BeGa₃₀Sb₃₀H₁₂), in a periodic cell of 12.95 by 12.21 Å at 90° (1.58 nm²) that is 22.5 Å high.", "dft": "Plane-wave PAW DFT in our DFT code, with a cutoff of 510 eV (around which the plane waves fade out), a 2×2 mesh of k-points shifted from Γ by 0.5 and 0.5 of a step, Gaussian smearing of 0.02 eV and a dipole correction. Structures were converged on r²SCAN+rVV10's own forces, to 0.03 eV/Å unless a doubt says otherwise, by our optimiser, in which a learned potential only chooses the next point. Each energy is then a single point with a search for lower electronic states, magnetic ones included. The values in HSE06-D3(BJ), rev-vdW-DF2 and RPBE are such single points on r²SCAN+rVV10's structures, and not those methods' own minima or saddles. RPBE has no dispersion term, so can put a state that dispersion binds, as it does a large adsorbed molecule, far too high.", "search": "Paths were searched with the potential PET-MAD (PET-MAD-S 1.6, learned from r²SCAN without spin), with D3(BJ) added. It relaxed 32 chains of images to 4 given ends, and found 32 paths, repeats included. 2 of the lowest paths were then tried in DFT. The record gives one that runs downhill from the gas if there is one, and otherwise the lowest, preferring those without side reactions. Each saddle has a negative curvature in DFT, and was followed down on both sides. A lower path, or another reaction altogether, may exist.", "zero_point_terms": "They are harmonic, from the vibrations of 6 atoms at and around the reacting bonds, with all the others held. Each is for r²SCAN+rVV10's own states, and needn't suit a method whose value is between others.", "warnings": "The optimiser's points go through the program's interface for dynamics, which can warn of a trajectory's energy whenever the search jumps to an unrelated structure. A real change of electronic state at a given structure shows against its single point, and is then listed as a doubt."}, "known_errors": ["This sort of step hasn't been checked against measurements. Where 17 of our saddles' energies from the gas were set against experiments, mostly for small molecules on silicon and metals, r²SCAN+rVV10 was off by 0.38 eV on average (70% of their mean size), and too low in 16. On the same structures the error was 0.30 eV (55%) in rev-vdW-DF2, 0.28 eV (51%) in RPBE.", "In 94 random steps of this kind, a second search with two to four times the tries found a path more than 0.1 eV lower, or one with no barrier, in 6, where barriers averaged 1.0 eV. Six slower ones hadn't ended, and neither search can find a mechanism that wasn't among its routes.", "On our structures, mostly of non-metals, VASP's single points repeated 133 of r²SCAN+rVV10's barriers to 0.008 eV on average (1% of their mean size), and 159 reaction energies to 0.012 eV (1%). A finer k-mesh moved such values by under 0.01 eV on average (under 1%), and by 0.17 eV at most.", "Energies are electronic ones, extrapolated to no smearing, with no zero-point, thermal or entropy terms and no spin–orbit coupling. They hold for this slab and coverage, and the slab's size wasn't varied for this case."], "reacting_bonds": {"site_and_mechanism": "the Be adatom takes a top Ga atom's place, and pushes it out onto the surface"}, "outcome": "Three saddles were found on the path.", "values": [{"quantity": "barrier", "definition": "The energy of saddle 1 less that of the surface before the step. It's the path's largest rise from a minimum to a later saddle.", "eV": {"r²SCAN+rVV10": 0.2, "HSE06-D3(BJ)": 0.19, "rev-vdW-DF2": 0.11, "RPBE": 0.08}, "agreement": "The slab's 3 methods with dispersion span 0.09 eV, or 45% of r²SCAN+rVV10's value.", "zero_point_term_to_add_eV": {"r²SCAN+rVV10": -0.01}}, {"quantity": "reverse barrier", "definition": "The energy of saddle 1 less that of the path's end. It's the largest such rise on the way back from the path's end.", "eV": {"r²SCAN+rVV10": 0.73, "HSE06-D3(BJ)": 0.88, "rev-vdW-DF2": 0.85, "RPBE": 0.82}, "agreement": "The slab's 3 methods with dispersion span 0.15 eV, or 21% of r²SCAN+rVV10's value.", "zero_point_term_to_add_eV": {"r²SCAN+rVV10": -0.01}}, {"quantity": "reaction energy", "definition": "The energy of the path's end less that of the surface before the step. It's negative where the step releases energy. The product is the minimum in which this path ends, and may not be the lowest.", "eV": {"r²SCAN+rVV10": -0.54, "HSE06-D3(BJ)": -0.69, "rev-vdW-DF2": -0.74, "RPBE": -0.74}, "agreement": "The slab's 3 methods with dispersion agree on the sign, and span 0.20 eV, or 37% of r²SCAN+rVV10's value. RPBE, without dispersion, has the same sign as r²SCAN+rVV10.", "zero_point_term_to_add_eV": {"r²SCAN+rVV10": 0.0}}, {"quantity": "reaction energy to the lowest product found", "definition": "The same equation's energy, to the lowest product of this equation alone that DFT met in its search for paths, relaxed again. This case's series take this value. In it Ga8 is bonded to Ga2, Sb5, Sb4 and Sb14; Be73 is bonded to Sb20, Sb5 and Sb4.", "eV": {"r²SCAN+rVV10": -0.85, "HSE06-D3(BJ)": -0.92, "rev-vdW-DF2": -0.95, "RPBE": -0.95}, "agreement": "The slab's 3 methods with dispersion agree on the sign, and span 0.10 eV, or 12% of r²SCAN+rVV10's value. RPBE, without dispersion, has the same sign as r²SCAN+rVV10."}], "rate_constants": {"about": "log₁₀ of rates in s⁻¹ over one saddle at one site, by harmonic transition-state theory. Each takes its method's energies, and r²SCAN+rVV10's quantum vibrations of the atoms that the zero-point terms cover, with those under 50 cm⁻¹ raised to that. The spread is that of the methods with dispersion. It isn't the whole error, since tunnelling, other paths, anharmonic motion and the other atoms' entropy are left out. None is given where a barrier is too low for the theory, or from a molecule that the method binds by under 3kT. They haven't been checked against measurements, and aren't rates of growth or etching.", "tables": [{"of": "From the surface before the step over saddle 1.", "rates": [{"celsius": 400, "log10_per_second": {"r²SCAN+rVV10": 11.1, "HSE06-D3(BJ)": 11.1, "rev-vdW-DF2": 11.7, "RPBE": 11.9}, "spread_in_decades": 0.6}, {"celsius": 550, "log10_per_second": {"r²SCAN+rVV10": 11.3, "HSE06-D3(BJ)": 11.4, "rev-vdW-DF2": 11.9, "RPBE": 12.0}, "spread_in_decades": 0.6}, {"celsius": 700, "log10_per_second": {"r²SCAN+rVV10": 11.5, "HSE06-D3(BJ)": 11.6, "rev-vdW-DF2": 12.0, "RPBE": 12.1}, "spread_in_decades": 0.5}]}, {"of": "Backwards from the path's end over saddle 1.", "rates": [{"celsius": 400, "log10_per_second": {"r²SCAN+rVV10": 6.9, "HSE06-D3(BJ)": 5.8, "rev-vdW-DF2": 6.0, "RPBE": 6.2}, "spread_in_decades": 1.1}, {"celsius": 550, "log10_per_second": {"r²SCAN+rVV10": 7.9, "HSE06-D3(BJ)": 7.0, "rev-vdW-DF2": 7.2, "RPBE": 7.3}, "spread_in_decades": 0.9}, {"celsius": 700, "log10_per_second": {"r²SCAN+rVV10": 8.6, "HSE06-D3(BJ)": 7.8, "rev-vdW-DF2": 8.0, "RPBE": 8.1}, "spread_in_decades": 0.8}]}]}, "notes": ["HSE06-D3(BJ)'s values are less sure, since the program warned of the path's end (dispersion reference change)."], "states": {"about": "All of these are r²SCAN+rVV10's, unless a key names another method. An atom's number is its place in the cell, and a bonded neighbour is any atom within about 1.3 times the sum of the covalent radii, which at a saddle can be a mere contact. Energies count from the surface before the step, with any arriving gas far away. An imaginary wavenumber is from DFT's curvature along a direction that the optimiser's model gave, so its size is a lower limit. A slab's gap and edges are those of the whole thin slab at its k-points, surface states and underside included, so they aren't the material's own. Those points omit Γ, so they can overstate even the slab's gap, and serve only to compare states. The dipole is the whole cell's, and is positive where its positive end is on top.", "in_order": [{"state": "the surface before the step", "is": "a minimum", "energy_eV": 0.0, "bonded_neighbours_Å": {"Be73": "Ga8 2.22, Sb11 2.47, Sb20 2.99", "Ga8": "Be73 2.22, Sb5 2.70, Sb4 2.70, Sb20 2.72"}, "bader_charges_e": {"Be73": 1.35, "Ga8": -0.45}, "gap_eV": {"r²SCAN+rVV10": 1.24, "HSE06-D3(BJ)": 1.56}, "band_edges_from_the_vacuum_eV": {"r²SCAN+rVV10": {"highest_filled": -4.97, "lowest_empty": -3.74}, "HSE06-D3(BJ)": {"highest_filled": -5.1, "lowest_empty": -3.55}}, "dipole_e_Å": 0.06}, {"state": "the path's start", "is": "a minimum", "energy_eV": 0.0}, {"state": "saddle 1", "is": "a saddle", "energy_eV": 0.2, "imaginary_wavenumber_per_cm": 81, "bonded_neighbours_Å": {"Be73": "Ga8 2.16, Sb20 2.55, Sb11 2.57", "Ga8": "Be73 2.16, Sb4 2.66, Sb5 2.86, Sb20 2.87"}, "bader_charges_e": {"Be73": 1.41, "Ga8": -0.39}, "gap_eV": {"r²SCAN+rVV10": 1.13, "HSE06-D3(BJ)": 1.43}, "dipole_e_Å": 0.01}, {"state": "intermediate 1", "is": "a minimum", "energy_eV": 0.13, "other_bonds_since_the_reactants": "Sb5–Be73 formed"}, {"state": "saddle 2", "is": "a saddle", "energy_eV": 0.14, "imaginary_wavenumber_per_cm": 37, "bonded_neighbours_Å": {"Be73": "Ga8 2.20, Sb20 2.43, Sb5 2.50", "Ga8": "Be73 2.20, Sb4 2.68, Sb20 3.02, Sb5 3.11"}, "bader_charges_e": {"Be73": 1.38, "Ga8": -0.13}, "gap_eV": {"r²SCAN+rVV10": 1.26, "HSE06-D3(BJ)": 1.56}, "dipole_e_Å": 0.03, "other_bonds_since_the_reactants": "Sb5–Be73 formed, and Sb11–Be73 parted"}, {"state": "intermediate 2", "is": "a minimum", "energy_eV": 0.09, "other_bonds_since_the_reactants": "Sb5–Be73 formed, and Sb5–Ga8, Ga8–Sb20 and Sb11–Be73 parted"}, {"state": "saddle 3", "is": "a saddle", "energy_eV": 0.17, "imaginary_wavenumber_per_cm": 105, "bonded_neighbours_Å": {"Be73": "Sb5 2.32, Sb20 2.34, Ga8 2.35", "Ga8": "Be73 2.35, Sb4 2.76, Sb20 3.26"}, "bader_charges_e": {"Be73": 1.43, "Ga8": 0.1}, "gap_eV": {"r²SCAN+rVV10": 1.18, "HSE06-D3(BJ)": 1.51}, "dipole_e_Å": 0.05, "other_bonds_since_the_reactants": "Sb5–Be73 formed, and Sb5–Ga8 and Sb11–Be73 parted"}, {"state": "the path's end", "is": "a minimum", "energy_eV": -0.54, "bonded_neighbours_Å": {"Be73": "Sb5 2.45, Sb20 2.45, Sb4 2.49, Ga8 2.49", "Ga8": "Be73 2.49, Sb10 3.02, Sb20 3.04"}, "bader_charges_e": {"Be73": 1.41, "Ga8": 0.27}, "gap_eV": {"r²SCAN+rVV10": 1.19, "HSE06-D3(BJ)": 1.51}, "dipole_e_Å": 0.09, "other_bonds_since_the_reactants": "Sb4–Be73, Sb5–Be73 and Ga8–Sb10 formed, and Sb4–Ga8, Sb5–Ga8 and Sb11–Be73 parted"}]}, "structures": {"about": "Positions in Å of the reacting groups and the atoms that hold them, with the vacuum along +z. The slab is periodic in its plane, so two bonded atoms may be printed a cell apart. The minima and saddles are r²SCAN+rVV10's.", "the path's start": "Sb4 2.32 4.50 16.39; Sb5 6.46 4.36 16.32; Ga8 4.45 6.16 16.18; Sb10 2.12 10.30 16.26; Sb11 6.31 10.38 16.09; Sb20 4.30 7.44 13.79; Be73 5.23 8.21 16.56", "saddle 1": "Sb4 2.18 4.39 16.38; Sb5 6.35 4.69 16.29; Ga8 4.00 6.33 16.41; Sb10 2.09 10.27 16.27; Sb11 6.37 10.17 16.14; Sb20 4.27 7.45 13.78; Be73 5.59 7.72 15.95", "saddle 2": "Sb4 2.08 4.30 16.37; Sb5 6.34 4.72 16.27; Ga8 3.74 6.40 16.53; Sb10 2.13 10.31 16.28; Sb11 6.42 10.14 16.18; Sb20 4.27 7.47 13.76; Be73 5.66 7.06 15.70", "saddle 3": "Sb4 2.08 4.31 16.34; Sb5 6.41 4.33 16.33; Ga8 3.54 6.61 16.77; Sb10 2.18 10.34 16.29; Sb11 6.48 10.34 16.26; Sb20 4.33 7.56 13.75; Be73 5.30 6.09 15.29", "the path's end": "Sb4 2.30 4.50 16.28; Sb5 6.30 4.45 16.27; Ga8 3.61 7.74 16.76; Sb10 2.21 10.34 16.15; Sb11 6.47 10.32 16.26; Sb20 4.35 7.47 13.82; Be73 4.34 5.71 15.52"}, "run_times": ["relaxations with the learned potential PET-MAD and D3(BJ), 6 runs (73 atoms): 36 to 109 s each on 8 vCPUs (AMD EPYC).", "r²SCAN+rVV10 relaxation in our DFT code, with the learned potential PET-MAD choosing the steps, 6 runs (73 atoms): 63 to 455 s each on 16 vCPUs (AMD EPYC, Intel Xeon).", "r²SCAN+rVV10 single point in our DFT code, with a search for lower electronic states, 25 runs (73 atoms): 102 to 589 s each on 16 vCPUs (AMD EPYC, Intel Xeon).", "search for the step's paths with the learned potential PET-MAD and D3(BJ), 2 runs (73 atoms): 1,661 to 1,813 s each on 16 vCPUs (AMD EPYC, Intel Xeon).", "r²SCAN+rVV10 search for saddles and their ends in our DFT code, with the learned potential PET-MAD choosing the steps, 2 runs (73 atoms): 2,052 to 6,279 s each on 16 vCPUs (AMD EPYC, Intel Xeon).", "rev-vdW-DF2 single point in our DFT code, with a search for lower electronic states, 3 runs (73 atoms): 96 to 157 s each on 16 vCPUs (AMD EPYC, Intel Xeon).", "RPBE single point in our DFT code, with a search for lower electronic states, 3 runs (73 atoms): 93 to 269 s each on 16 vCPUs (AMD EPYC, Intel Xeon).", "HSE06-D3(BJ) single point in our DFT code, with a search for lower electronic states (73 atoms): 22 s on one H200.", "rev-vdW-DF2 single points on 4 structures in our DFT code, with a search for lower electronic states (73 atoms): 583 s on 16 vCPUs (AMD EPYC).", "RPBE single points on 4 structures in our DFT code, with a search for lower electronic states (73 atoms): 486 s on 16 vCPUs (AMD EPYC).", "HSE06-D3(BJ) single points on 4 structures in our DFT code, with a search for lower electronic states (73 atoms): 84 s on one H200.", "r²SCAN+rVV10 force constants by finite differences in our DFT code, 13 runs (73 atoms): 539 to 2,034 s each on 16 vCPUs (AMD EPYC, Intel Xeon).", "HSE06-D3(BJ) single point in our DFT code, with a search for lower electronic states, 2 runs (73 atoms): 24 to 26 s each on one H100.", "rev-vdW-DF2 single points on 7 structures in our DFT code, with a search for lower electronic states (73 atoms): 1,196 s on 16 vCPUs (AMD EPYC).", "RPBE single points on 7 structures in our DFT code, with a search for lower electronic states (73 atoms): 711 s on 16 vCPUs (AMD EPYC).", "HSE06-D3(BJ) single points on 7 structures in our DFT code, with a search for lower electronic states (73 atoms): 167 s on one H100."]}